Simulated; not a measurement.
{"material": "amorphous In₆₉Ga₂₁Al₁₀ oxide", "nominal_atomic_percent": {"Al": 4.0, "Ga": 8.4, "In": 27.6, "O": 60.0}, "how_its_cells_were_made": "The learned potential PET-MAD-S 1.6 cooled 6 melts of about 100 atoms (starting temperature 3300 to 4000 K) at 74 to 87 K/ps, with its pressure corrected to DFT's, to 45% of their starting temperature, and then to 300 K in a few ps. VASP, in r²SCAN+rVV10 without spin, then relaxed each glass's atoms and volume at 0 K. Springs kept the hot anions from pairing. So fast a quench leaves more disorder than a real glass has, and the composition may really crystallise or unmix.", "cell": "Number 6 of 6. One cell's values scatter about the glass's.", "atoms_in_the_cell": {"Al": 4, "Ga": 8, "In": 28, "O": 60}, "structure": {"method": "A learned potential's quench, last relaxed in r²SCAN+rVV10 by our DFT code.", "cubic_cell_side_angstrom": 10.932, "positions_angstrom": {"Al": [[10.84, 5.59, 3.49], [1.84, 6.88, 5.93], [5.6, 5.44, 8.64], [3.25, 4.33, 10.59]], "Ga": [[0.04, 0.32, 2.13], [9.67, 4.84, 6.13], [5.55, 10.23, 2.3], [6.54, 2.5, 9.09], [7.78, 7.75, 10.07], [4.25, 9.43, 7.4], [7.89, 6.06, 3.51], [5.02, 2.05, 3.84]], "In": [[5.21, 6.59, 1.3], [4.46, 4.76, 5.26], [1.91, 2.48, 3.55], [10.19, 0.77, 5.24], [4.53, 1.74, 0.95], [8.43, 9.32, 2.32], [10.84, 3.44, 0.74], [0.93, 9.79, 7.6], [8.03, 1.02, 0.25], [6.97, 7.16, 6.7], [2.53, 5.58, 2.15], [1.61, 3.69, 6.59], [5.59, 9.8, 10.06], [4.02, 1.43, 6.99], [6.71, 10.36, 5.44], [2.19, 9.98, 4.66], [7.01, 2.71, 6.04], [10.45, 6.75, 8.44], [1.73, 1.5, 9.68], [2.93, 9.18, 1.56], [10.81, 9.53, 10.54], [4.83, 7.8, 4.29], [9.78, 8.05, 5.29], [9.88, 2.6, 8.02], [7.94, 4.76, 0.3], [8.64, 10.48, 7.93], [10.57, 6.8, 0.86], [2.69, 7.17, 9.5]], "O": [[0.08, 2.69, 9.72], [9.06, 7.58, 3.38], [5.56, 5.48, 6.88], [9.22, 8.39, 0.57], [9.56, 10.85, 3.29], [3.33, 2.58, 10.41], [7.05, 10.26, 1.05], [5.39, 8.73, 6.14], [5.91, 1.16, 2.5], [4.27, 4.76, 1.02], [6.07, 1.47, 10.51], [10.45, 0.57, 7.42], [8.73, 2.93, 0.62], [1.54, 10.41, 9.54], [6.23, 7.88, 0.09], [2.7, 5.4, 6.24], [7.53, 9.49, 9.33], [1.03, 0.72, 4.09], [9.94, 5.07, 1.78], [9.09, 6.61, 6.74], [5.58, 2.75, 7.57], [3.59, 10.41, 3.24], [1.63, 4.72, 0.3], [8.15, 0.92, 5.94], [9.04, 6.23, 10.09], [0.31, 6.45, 5.13], [1.47, 7.59, 7.55], [3.25, 2.84, 5.33], [8.18, 1.53, 8.9], [10.71, 2.89, 5.84], [10.92, 4.81, 7.61], [4.09, 8.55, 8.96], [0.85, 6.83, 2.53], [10.11, 8.97, 8.55], [4.83, 8.39, 2.34], [8.16, 9.09, 6.31], [5.32, 0.98, 5.35], [6.73, 6.84, 8.71], [4.13, 5.93, 3.53], [8.41, 3.8, 7.06], [3.12, 7.28, 0.67], [9.25, 5.01, 4.3], [7.09, 5.74, 1.91], [6.72, 9.5, 3.62], [6.63, 6.67, 4.68], [0.95, 9.72, 1.54], [2.27, 2.16, 7.81], [6.0, 3.53, 4.46], [6.51, 4.28, 9.71], [2.82, 8.02, 5.02], [5.18, 10.87, 8.11], [3.87, 5.39, 9.28], [0.7, 7.43, 10.12], [4.29, 10.53, 0.63], [1.24, 4.39, 3.45], [3.73, 2.6, 2.65], [0.91, 1.91, 1.7], [2.82, 10.41, 6.67], [0.22, 9.58, 5.57], [9.93, 0.26, 0.49]]}}, "density": {"method": "The volume that VASP's r²SCAN+rVV10 gave after the learned potential's quench.", "known_error": "It was 4% from the measured density (root mean square) in 45 oxide glasses and dense films.", "g_per_cm3": 6.15}, "thermal_conductivity": {"method": "Calculated by the harmonic theory of Allen and Feldman, in r²SCAN+rVV10 without spin, by our plane-wave PAW DFT code. That relaxed the cell's atoms again at its volume, to 0.003 eV/Å, and found its force constants by perturbation theory, at 500 eV and Γ. They were interpolated to 4×4×4 wavevectors, with the long-ranged forces of the Born charges. A mode's diffusivity sums its couplings to the others by the heat flux, and we gave that sum's delta function a Gaussian's standard deviation of 1.1 meV, which is four spacings of the lower half of the modes. The modes have Bose–Einstein statistics, and the structure is frozen at every temperature. Anharmonicity, the long free paths of sound waves, any electrons' heat and a film's interfaces are left out.", "known_error": "It usually reads low, and it failed its check on films. For about 55 bulk oxide glasses at room temperature, it gave a median 0.8 of the measured value, and 0.65 to 1.1 for eight in ten. About a quarter of those were measured as diffusivities, which we multiplied by our own heat capacities. For 19 oxide and nitride films the median was 0.8 too, but that range was 0.5 to 1.6, and it predicted the changes between one laboratory's films no better than assuming none. In–Zn and In–Ga–Zn oxides read 0.45 to 0.75, and no oxide of Hf or Zr could be checked. Other temperatures are nearly unchecked, and the cold values can be much lower still, as Si₃N₄'s was at 100 K.", "at_300_k_w_per_m_k": 0.739, "along_x_y_and_z_at_300_k_w_per_m_k": [0.739, 0.699, 0.778], "by_temperature_w_per_m_k": {"100 K": 0.419, "150 K": 0.547, "200 K": 0.635, "250 K": 0.696, "300 K": 0.739, "400 K": 0.79, "500 K": 0.818, "600 K": 0.835}}, "dielectric_response": {"method": "Perturbation theory in r²SCAN+rVV10 by our DFT code, on a shifted 2×2×2 mesh, with the ions' part from the harmonic modes at Γ. One soft mode can dominate that part in a cell.", "known_error": "These weren't themselves checked against measurements. In 356 oxide cells both constants were a median 2% above those of a method in VASP, whose static constant erred by about 25% against measured oxides. That one was 1.6 to 1.8 times too high for five of nine films with much La or Zr, and only 0.4 to 0.6 of the four highest measured constants, those of Nb₂O₅, SrTa₂O₆, LaLuO₃ and a bismuth borate.", "electronic_dielectric_constant": 4.09, "static_dielectric_constant": 13.7, "mean_born_charges_e": {"Al": 2.82, "Ga": 2.95, "In": 3.21, "O": -2.08}}, "run_times": ["r²SCAN+rVV10 relaxation, perturbation theory with a field and Allen–Feldman sums in our DFT code (100 atoms): 642 s on 16 vCPUs (AMD EPYC)."]}